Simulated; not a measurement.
{"formula": "KCuIF", "space_group": "P3m1", "property": "relaxed structure and formation energy", "method": {"name": "r²SCAN+rVV10", "program": "dft"}, "notes": ["A learned potential took the relaxation's first steps, and DFT finished it. No distortion of lower symmetry was looked for, except any that an order of spins or orbitals brings, so the crystal may be unstable against one.", "The values with spin–orbit coupling rest on a further run, with no atom moved. All the others leave it out.", "The hull is built from a list of measured and predicted phases of these elements, in the same method. Most of those were relaxed by a learned potential and then loosely by DFT, which in a few left the potential's cell as it was.", "In our tests the cohesive energies of 22 transition metals missed by 0.4 eV per atom on average, and a compound carries its elements' errors in proportion.", "The formation energy is relative to bcc K, fcc Cu, solid I₂ and F₂ molecules.", "Our list of phases has no other structure of this formula, so none was compared.", "r²SCAN binds monovalent Cu in halides too weakly against divalent Cu and the metal, by 0.3 to 0.5 eV for each Cu atom in our tests against measurement. So it makes the real CuCl, CuBr and CuI unstable, and halides with less Cu too stable.", "r²SCAN+rVV10 puts Cu's and Ag's filled d levels too high, so such a compound's gap is typically 1 to 2 eV too narrow, and can close."], "structure": {"cell": {"a": 4.296, "c": 5.965}, "sites": [["K", "1a", 0, 0, 0], ["Cu", "1b", "1/3", "2/3", 0.4239], ["I", "1c", "2/3", "1/3", 0.5476], ["F", "1b", "1/3", "2/3", 0.0875]], "relaxed_in": "r²SCAN+rVV10", "before_relaxation": {"source": "a calculated one from the Alexandria database", "space_group": "P3m1", "cell": {"a": 4.331, "c": 6.355}, "sites": [["K", "1a", 0, 0, 0], ["Cu", "1b", "1/3", "2/3", 0.4243], ["I", "1c", "2/3", "1/3", 0.5457], ["F", "1b", "1/3", "2/3", 0.1002]]}}, "values": {"formation_energy_eV_per_atom": -1.534, "energy_above_hull_meV_per_atom": 73, "cohesive_energy_eV_per_atom": 3.38, "band_gap_eV": 2.01, "gap_is_direct": true, "least_direct_gap_eV": 2.01, "density_g_per_cm3": 4.33, "volume_Å3_per_atom": 23.84, "magnetic_order": "none", "formation_energy_with_spin_orbit_eV_per_atom": -1.526, "band_gap_with_spin_orbit_eV": 1.92, "least_direct_gap_with_spin_orbit_eV": 1.92, "dimensions_of_bonding": 3, "is_polar": true, "nearest_neighbours_Å": {"Cu–F": 2.01, "K–F": 2.53, "Cu–I": 2.59}, "neighbours": {"K": "3 F at 2.53 Å, 3 Cu at 3.54 Å and 3 I at 3.67 Å [3 more I at 4.10 Å]", "Cu": "1 F at 2.01 Å and 3 I at 2.59 Å [CuFI₃ tetrahedron]", "I": "3 Cu at 2.59 Å and 3 K at 3.67 Å", "F": "1 Cu at 2.01 Å and 3 K at 2.53 Å"}, "lowest_mixture_of_other_formulas": [{"formula": "KCuF3", "space_group": "I4/mcm", "share_of_atoms": 0.417, "formation_energy_eV_per_atom": -2.425, "structure_is_from": "the Materials Project"}, {"formula": "KI", "space_group": "Fm-3m", "share_of_atoms": 0.333, "formation_energy_eV_per_atom": -1.693, "structure_is_from": "the Materials Project"}, {"formula": "Cu4I5", "space_group": "I-4", "share_of_atoms": 0.15, "formation_energy_eV_per_atom": -0.215, "structure_is_from": "OQMD"}, {"formula": "Cu", "share_of_atoms": 0.1}], "energy_above_that_mixture_meV_per_atom": 73}, "notes_on_the_results": {"notes": ["Through its 3 I and 1 F, Cu shares corners with 6 Cu (Cu–I–Cu 112°). That count leaves out K.", "No moments survive from a start with parallel spins.", "The band gap is direct, at Γ."], "on_the_method": {"known_error": "On compounds with a large volume per atom in our tests, it missed measured formation enthalpies by 0.06 eV per atom and volumes by 1.7% on average. Its competing phases and elements may have used any of our builds. Put on one zero, their energies agreed within 0.13 meV per atom in nine of ten, but about one magnetic run in fifty ended in another state."}}, "run_times": {"relaxation_and_ground_state": ["The learned potential PET-MAD, first guess at the structure, which DFT may not use (4 atoms): 13 s on 4 vCPUs (Intel Xeon).", "r²SCAN+rVV10 single point, 3 runs (4 atoms): from 8 s (72 k-points) to 10 s (525 k-points) on 4 vCPUs (Intel Xeon), summing to 28 s.", "r²SCAN+rVV10 relaxation (4 atoms, 108 k-points, 6 steps): 17 s on 4 vCPUs (Intel Xeon).", "r²SCAN+rVV10 single point with band energies, 2 runs (4 atoms, 108 k-points): 6 s (bands at 4 k-points) and 16 s (bands at 103 k-points) on 4 vCPUs (Intel Xeon).", "r²SCAN+rVV10+SOC single point with band energies (4 atoms, 72 k-points, bands at 6 k-points): 12 s on 4 vCPUs (Intel Xeon).", "Together these used 6.1 vCPU-minutes."]}}